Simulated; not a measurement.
{"formula": "SnH2I2", "space_group": "C2/m", "property": "relaxed structure and formation energy", "method": {"name": "r²SCAN+rVV10", "program": "our DFT code", "known_error": "On molecular and organic crystals with hydrogen in our tests, none with a Hubbard U, it put 14 formation energies 0.1 eV per atom below their measured enthalpies, and made volumes 5% too small, on average. Its competing phases and elements may have used any of our builds. Put on one zero, their energies agreed within 0.13 meV per atom in nine of ten, but about one magnetic run in fifty ended in another state."}, "notes": ["A learned potential took the relaxation's first steps, and DFT finished it. No distortion of lower symmetry was looked for, except any that an order of spins or orbitals brings, so the crystal may be unstable against one.", "The values with spin–orbit coupling rest on a further run, with no atom moved. All the others leave it out. In our tests on six compounds, our DFT code and VASP differed by 0.01 eV per atom on average in the coupling's effect on the formation energy.", "The hull is built from a list of measured and predicted phases of these elements, in the same method. Most of those were relaxed by a learned potential and then loosely by DFT, which in a few left the potential's cell as it was.", "The formation energy leaves out zero-point energy, which matters with so much hydrogen.", "A label such as H1 counts that element's sites, in the structure's order.", "Our list of phases has no other structure of this formula, so none was compared.", "The gap in r²SCAN+rVV10 is typically 20 to 30% too narrow, by our tests."], "values": {"formation_energy_eV_per_atom": -0.25, "energy_above_hull_meV_per_atom": 65, "cohesive_energy_eV_per_atom": 2.46, "band_gap_eV": 1.74, "gap_is_direct": false, "least_direct_gap_eV": 2.21, "density_g_per_cm3": 3.87, "volume_Å3_per_atom": 32.1, "magnetic_order": "none", "formation_energy_with_spin_orbit_eV_per_atom": -0.24, "band_gap_with_spin_orbit_eV": 1.67, "least_direct_gap_with_spin_orbit_eV": 2.13, "dimensions_of_bonding": 1, "is_polar": false, "nearest_neighbours_Å": {"H–H": 0.75, "Sn–I": 2.89}, "neighbours": {"Sn": "4 I (2 at 2.89 and 2 at 3.18 Å) [SnI₄, all to one side, with angles of 88, 96 and 174°]", "H1": "1 H at 0.75 Å", "H2": "1 H at 0.75 Å", "I": "2 Sn at 2.89 and 3.18 Å (92° apart)"}, "shortest_distances_of_other_pairs_Å": {"Sn–Sn": 3.85}, "lowest_mixture_of_other_formulas": [{"formula": "SnI2", "space_group": "P3m1", "share_of_atoms": 0.6, "formation_energy_eV_per_atom": -0.523, "structure_is_by_analogy": true}, {"formula": "H2", "space_group": "I4/mmm", "share_of_atoms": 0.4, "formation_energy_eV_per_atom": -0.004, "structure_is_from": "the Materials Project"}], "energy_above_that_mixture_meV_per_atom": 65}, "structure": {"cell": {"a": 7.65, "b": 11.916, "c": 7.613, "beta": 112.3}, "sites": [["Sn", "4g", 0, 0.1615, 0], ["H", "4i", 0.3262, 0, 0.3428], ["H", "4i", 0.3769, 0, 0.276], ["I", "8j", 0.2492, 0.1757, 0.7482]], "relaxed_in": "r²SCAN+rVV10", "before_relaxation": {"source": "a calculated one from the Open Quantum Materials Database", "space_group": "C2/m", "cell": {"a": 7.753, "b": 12.227, "c": 7.861, "beta": 111.97}, "sites": [["Sn", "4g", 0, 0.1647, 0], ["H", "4i", 0.3356, 0, 0.3335], ["H", "4i", 0.3869, 0, 0.2695], ["I", "8j", 0.2479, 0.1777, 0.754]]}}, "notes_on_the_results": {"notes": ["Through its 4 I, Sn shares edges with 2 Sn.", "The strongest bonds, judged by their lengths, form chains and separate H₂ groups, and the shortest contact between those is H–H at 2.82 Å. That joins two of one kind of part, and not parts of different kinds. Between atoms other than H it is Sn–Sn at 3.85 Å.", "The formation energy is relative to grey Sn, H₂ molecules and solid I₂.", "No moments survive from a start with parallel spins.", "The band gap is indirect, from a point near k = (0.2, 0, 0.12) to the zone-boundary point k = (0, 1, 0). The least direct gap lies at a point near k = (0.37, 0, 0.27). Here k is in the reciprocal axes of the conventional cell."]}, "run_times": {"relaxation_and_ground_state": ["The learned potential PET-MAD, first guess at the structure, which DFT may not use (10 atoms): 10 s on 4 vCPUs (AMD EPYC).", "Our DFT code, r²SCAN+rVV10 single point, 2 runs (10 atoms): 9 s (3×3×3 k-mesh) and 14 s (30 k-points, spin-polarised) on 4 vCPUs (Intel Xeon).", "Our DFT code, r²SCAN+rVV10 relaxation, 2 runs (10 atoms): 9 s (30 k-points, 11 steps) and 9 s (135 k-points, 2 steps) on 16 vCPUs.", "Our DFT code, r²SCAN+rVV10 single point with band energies, 2 runs (10 atoms, 30 k-points): 6 s (bands at 50 k-points) and 14 s (bands at 78 k-points) on 16 vCPUs (Intel Xeon).", "Our DFT code, r²SCAN+rVV10 single point with band energies (10 atoms, 30 k-points, bands at 20 k-points): 15 s on 4 vCPUs (Intel Xeon).", "Our DFT code, r²SCAN+rVV10+SOC single point with band energies (10 atoms, 3×3×3 k-mesh, bands at 13 k-points): 14 s on 16 vCPUs (Intel Xeon).", "Together these used 17 vCPU-minutes."]}}